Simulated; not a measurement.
{"formula": "C7H6BFO2", "space_group": "P-1", "property": "spin–orbit splittings at the band edges", "method": {"name": "r²SCAN with spin–orbit coupling", "program": "dft", "known_error": "In our tests on 11 semiconductors with no atom heavier than tellurium, r²SCAN's split-off energies were typically 5% under the measured ones (in Carrier and Wei, arXiv:cond-mat/0403409), while its gaps are usually too narrow, and its spin splittings have had only one test against measurement (Sakano et al., arXiv:1205.3005)."}, "notes": ["The bands, and so the gap, were made self-consistent with spin–orbit coupling, with no atom moved.", "The crystal has an inversion, which with time reversal keeps every level twofold, so no band's spins are split.", "Coordinates of k are in the reciprocal axes of the conventional cell.", "The remaining notes are on the crystal's structure and ground state.", "In a crystal of molecules, the gap in r²SCAN+rVV10 was typically 35 to 45% narrower than by G₀W₀ in our tests."], "values": {"r²SCAN_gap_without_the_coupling_eV": 4.26, "r²SCAN_gap_with_the_coupling_eV": 4.26, "valence_top_at": "zone-boundary point k = (0, 0.5, 0)", "conduction_bottom_at": "zone-boundary point k = (0.5, −0.5, 0.5)", "valence_spin_splitting_meV": 0, "valence_spin_splitting_coefficient_α_eV_Å": 0, "conduction_spin_splitting_meV": 0, "conduction_spin_splitting_coefficient_α_eV_Å": 0}, "structure": {"cell": {"a": 3.778, "b": 6.251, "c": 13.835, "alpha": 97.7, "beta": 92.81, "gamma": 100.65}, "sites": [["C", "2i", 0.0126, 0.1666, 0.1084], ["C", "2i", 0.0273, 0.6201, 0.3108], ["C", "2i", 0.0684, 0.7303, 0.7933], ["C", "2i", 0.0737, 0.496, 0.2222], ["C", "2i", 0.1573, 0.481, 0.6181], ["C", "2i", 0.2511, 0.8366, 0.7232], ["C", "2i", 0.2894, 0.7063, 0.6369], ["H", "2i", 0.1352, 0.7956, 0.3256], ["H", "2i", 0.1649, 0.0349, 0.1127], ["H", "2i", 0.2016, 0.3892, 0.5492], ["H", "2i", 0.2319, 0.8988, 0.9399], ["H", "2i", 0.3583, 1.0118, 0.7349], ["H", "2i", 0.4248, 0.2945, 0.9565], ["B", "2i", 0.2711, 0.5405, 0.1296], ["O", "2i", 0.2266, 0.3416, 0.0664], ["O", "2i", 0.4615, 0.7283, 0.1055], ["F", "2i", 0.4646, 0.8043, 0.5668]], "relaxed_in": "r²SCAN+rVV10", "starting_structure": "a measured one from the Crystallography Open Database"}, "ground_state": {"method": "r²SCAN+rVV10", "program": "dft", "energy_above_hull_meV_per_atom": 257, "magnetic_order": "none"}, "notes_on_the_results": {"notes": ["Without the coupling, neither edge is a threefold level that lies clear of the other bands, so no split-off energy is given.", "The remaining notes are on the crystal's structure and ground state.", "Its volume ends 5% smaller than in the measured structure from which it began. The calculation leaves out thermal and zero-point expansion."]}, "run_times": {"this_property": ["r²SCAN single point, 2 runs (34 atoms): 5 s (32 k-points) and 7 s (140 k-points) on 16 vCPUs (AMD EPYC).", "r²SCAN single point with band energies, 3 runs (34 atoms, 32 k-points): from 7 s (bands at 51 k-points) to 19 s (bands at 150 k-points) on 16 vCPUs, summing to 34 s.", "r²SCAN+SOC single point with band energies (34 atoms, 32 k-points, with a search for the band edges over many further k-points): 17 s on 16 vCPUs (AMD EPYC).", "Together these used 17 vCPU-minutes."]}}